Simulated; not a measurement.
{"formula": "Zr3P", "space_group": "P4_2/n", "property": "electron–phonon coupling and superconductivity", "method": {"name": "Harmonic phonons and their coupling to the electrons by linear response in PBEsol, without spin–orbit coupling, and then the isotropic Eliashberg equations, with an assumed μ* of 0.13, the conventional value (arXiv:cond-mat/9604124), which we take at the phonons' root mean square energy", "program": "dft", "known_error": "In our tests on 33 superconductors, which were without spin–orbit coupling, it missed the measured transition temperatures by a factor of about two on average, and 19 values of λ that are inferred from experiment by a factor of 1.4."}, "notes": ["The mesh of phonons stands for a supercell 15 Å wide. The electrons' smearing of 0.4 eV, with which the phonons were calculated, can hide a weak charge-density wave. For the sums over the Fermi surface, the phonons and their coupling were interpolated onto a much denser mesh.", "With an eighth of the points on the mesh for the Fermi surface, λ comes out within 1%, and the transition within 0.1 K. The full mesh's density of states is within 3% of the converged one. The phonons' own mesh wasn't refined. At q = (0.5, 0, 0), q = (0.5, 0, 0.5), q = (0.5, 0.5, 0) and q = (0.5, 0.5, 0.5) in the reciprocal axes of the cell that is given, where a distortion would double the primitive cell, the phonons are merely interpolated, so an instability there could be missed.", "Our own script gets the gap at 0 K, which is Δ and not 2Δ, from the isotropic transition by Mitrović's fit, the coherence length from that gap, and the penetration depth from λ and the plasma energy, as means over directions for a crystal without defects.", "It's in PBEsol since the DFT code's linear response in r²SCAN, as we've set it up, could have outlasted the time that we give a run."], "caution": "The crystal's structure or ground state is in some doubt; see the notes after the results.", "structure": {"origin_choice": 2, "cell": {"a": 10.842, "c": 5.372}, "sites": [["Zr", "8g", 0.0347, 0.5705, 0.2348], ["Zr", "8g", 0.1131, 0.2222, 0.029], ["Zr", "8g", 0.1425, 0.6654, 0.7118], ["P", "8g", 0.0438, 0.2086, 0.5377]], "relaxed_in": "r²SCAN", "starting_structure": "a calculated one from the Materials Project"}, "values": {"electron_phonon_coupling_lambda": 0.47, "lambda_by_the_element_that_moves": {"Zr": 0.41, "P": 0.05}, "three_lowest_branches_share_of_lambda_percent": 5, "most_strongly_coupled_share_of_the_zone_that_gives_half_of_lambda_percent": 49, "superconducting_temperature_K": 0.96, "superconducting_temperature_at_other_mu_star_K": {"0.10": 1.8, "0.16": 0.44}, "superconducting_temperature_anisotropic_K": 1.0, "superconducting_temperature_by_mcmillans_formula_K": 1.1, "superconducting_temperature_by_allen_and_dynes_formula_K": 1.1, "superconducting_gap_meV": 0.15, "gap_spread_percent": 31, "london_penetration_depth_nm": 140, "coherence_length_nm": 160, "sommerfeld_coefficient_with_phonon_enhancement_mJ_per_K2_per_mol_of_formula_units": 11, "states_of_both_spins_at_fermi_level_per_eV_per_atom": 0.79, "plasma_energy_eV": 1.7, "root_mean_square_fermi_speed_1e6_m_per_s": 0.16, "coupling_weighted_logarithmic_mean_phonon_energy_meV": 18, "coupling_weighted_root_mean_square_phonon_energy_meV": 21, "lambda_times_mean_square_phonon_energy_meV2": 200, "phonon_energy_below_which_half_of_lambda_lies_meV": 18, "highest_phonon_energy_meV": 42}, "ground_state": {"method": "r²SCAN", "program": "dft", "energy_above_hull_meV_per_atom": 0, "magnetic_order": "none"}, "notes_on_the_results": {"notes": ["The values aren't for the structure given, but for the one to which it relaxes again in PBEsol, where its volume is 3.6% smaller.", "The anisotropic transition temperature is from equations that let the gap vary over the Fermi surface, and follow the density of states away from the Fermi level. At a quarter of that temperature, the middle 90% of the states at the Fermi level have gaps of 0.13 to 0.18 meV, a spread of 31% of their mean.", "The remaining notes are on the crystal's structure and ground state.", "Learned potentials relaxed some other structures of this formula and put them higher, and DFT didn't calculate them, so one may still be lower."]}, "run_times": {"this_property": ["PBEsol single point (32 atoms, 24 k-points): 15 s on 4 vCPUs (Intel Xeon).", "PBEsol single point (32 atoms, 160 k-points): 20 s on 16 vCPUs (Intel Xeon).", "PBEsol relaxation (32 atoms, 72 k-points, 5 steps): 12 s on 16 vCPUs (AMD EPYC).", "PBEsol DFPT electron–phonon coupling with its ground state, Boltzmann resistivity and Eliashberg equations (32 atoms, 32 k-points, 4-point q-mesh, 864-point fine k- and q-mesh): 2.7 h on 60 vCPUs (Intel Xeon).", "Together these used 162 vCPU-hours."]}}